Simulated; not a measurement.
{"formula": "SrCuSi2", "space_group": "P2_1/m", "property": "relaxed structure and formation energy", "method": {"name": "r²SCAN", "program": "dft", "known_error": "On alloys and other crystals with few anions or none in our tests, it missed measured formation enthalpies by 0.05 eV per atom and volumes by 1.5% on average. Its competing phases and elements may have used any of our builds. Put on one zero, their energies agreed within 0.13 meV per atom in nine of ten, but about one magnetic run in fifty ended in another state."}, "notes": ["A learned potential took the relaxation's first steps, and DFT finished it. No distortion of lower symmetry was looked for, except any that an order of spins or orbitals brings, so the crystal may be unstable against one.", "The hull is built from a list of measured and predicted phases of these elements, in the same method. Most of those were relaxed by a learned potential and then loosely by DFT, which in a few left the potential's cell as it was.", "In our tests the cohesive energies of 22 transition metals missed by 0.4 eV per atom on average, and a compound carries its elements' errors in proportion.", "The states at the Fermi level are averaged over about 0.1 eV.", "A label such as Si1 counts that element's sites, in the structure's order.", "The formation energy is relative to fcc Sr (ferromagnetic in r²SCAN, unlike the real metal; the moments lower that metal by about 8 meV per Sr atom), fcc Cu and diamond Si."], "structure": {"cell": {"a": 4.394, "b": 3.968, "c": 9.062, "beta": 102.85}, "sites": [["Sr", "2e", 0.0997, 0.25, 0.2103], ["Cu", "2e", 0.3564, 0.25, 0.6468], ["Si", "2e", 0.4635, 0.25, 0.9243], ["Si", "2e", 0.8028, 0.25, 0.5069]], "relaxed_in": "r²SCAN", "before_relaxation": {"source": "a calculated one from the Alexandria database", "space_group": "P2_1/m", "cell": {"a": 4.384, "b": 4.006, "c": 9.092, "beta": 102.76}, "sites": [["Sr", "2e", 0.0984, 0.25, 0.21], ["Cu", "2e", 0.3564, 0.25, 0.6478], ["Si", "2e", 0.4655, 0.25, 0.9248], ["Si", "2e", 0.7965, 0.25, 0.5065]]}}, "values": {"formation_energy_eV_per_atom": -0.381, "energy_above_hull_meV_per_atom": 57, "cohesive_energy_eV_per_atom": 4.14, "band_gap_eV": 0.0, "states_at_fermi_level_per_eV_per_atom": 0.25, "unenhanced_sommerfeld_coefficient_mJ_per_K2_per_mol_of_atoms": 0.59, "density_g_per_cm3": 4.47, "volume_Å3_per_atom": 19.26, "magnetic_order": "none", "dimensions_of_bonding": 3, "is_polar": false, "nearest_neighbours_Å": {"Si–Si": 2.39, "Cu–Si": 2.44, "Sr–Cu": 3.15}, "neighbours": {"Sr": "4 Cu (2 at 3.15 and 2 at 3.28 Å) and 9 Si at 3.19 to 3.36 Å [1 more Si at 3.62 Å]", "Cu": "5 Si at 2.44 to 2.56 Å and 4 Sr (2 at 3.15 and 2 at 3.28 Å)", "Si1": "2 Si at 2.39 Å, 1 Cu at 2.45 Å and 6 Sr (4 at 3.19, 1 at 3.33 and 1 at 3.36 Å)", "Si2": "4 Cu (2 at 2.44, 1 at 2.48 and 1 at 2.56 Å), 2 Si at 2.66 Å and 3 Sr (2 at 3.19 and 1 at 3.24 Å) [1 more Sr at 3.62 Å]"}, "shortest_distances_of_other_pairs_Å": {"Cu–Cu": 3.76, "Sr–Sr": 3.97}, "lowest_mixture_of_other_formulas": [{"formula": "Sr2CuSi3", "space_group": "Fmmm", "share_of_atoms": 0.706, "formation_energy_eV_per_atom": -0.549, "structure_is_from": "OQMD"}, {"formula": "SrCu9Si4", "space_group": "I4/mcm", "share_of_atoms": 0.206, "formation_energy_eV_per_atom": -0.243, "structure_is_from": "the Materials Project"}, {"formula": "Si", "share_of_atoms": 0.088}], "energy_above_that_mixture_meV_per_atom": 57}, "notes_on_the_results": {"notes": ["Another structure of this formula, one built by analogy with a form of SrCuSn₂, in space group Cmcm, lies 5 meV per atom above the crystal, which counts as a tie, and has nearly the same volume.", "No moments survive from a start with parallel spins."]}, "run_times": {"relaxation_and_ground_state": ["The learned potential PET-MAD, first guess at the structure, which DFT may not use (8 atoms): 13 s on 4 vCPUs (AMD EPYC).", "r²SCAN single point, 3 runs (8 atoms): from 9 s (224 k-points, light settings) to 16 s (224 k-points, spin-polarised, light settings) on 4 vCPUs (AMD EPYC), summing to 36 s.", "r²SCAN single point (8 atoms, 594 k-points): 9 s on 16 vCPUs (AMD EPYC).", "r²SCAN relaxation (8 atoms, 270 k-points, 6 steps): 13 s on 16 vCPUs (AMD EPYC).", "r²SCAN single point with band energies (8 atoms, 270 k-points, bands at 416 k-points): 11 s on 16 vCPUs (AMD EPYC).", "Together these used 12 vCPU-minutes."]}}